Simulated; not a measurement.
{"material": "amorphous Al₆₅Nb₃₅ oxide", "family": "amorphous high-κ oxides", "design": {"base": "Al", "second": "Nb", "second_percent": 35, "third": null, "third_percent": 0, "fourth": null, "fourth_percent": 0, "nitrogen": 0}, "nominal_atomic_percent": {"Al": 22.81, "Nb": 12.28, "O": 64.91}, "method": "One cell of this glass, which learned potentials quenched from the melt and DFT then relaxed. One cell's values scatter about the glass's. Springs kept the hot anions from pairing. So fast a quench leaves more disorder than a real glass has, and the composition may really crystallise or unmix. VASP then calculated the cells in r²SCAN+rVV10 at one k-point, without spin. A cell counts as relaxed if no force is over 0.15 eV/Å. A learned potential proposes how the ions follow a strain or a field, and directions in which it slides are pinned. That can leave one cell's modulus a fifth too high. The moduli are Voigt's averages, an upper bound. Neighbours are counted within 1.32 times the cation's usual distance to its three nearest anions, and their means are over the cations. The mean bond length averages each kind of bond's median. The formation energy is from the elements' crystals and molecules, whose runs had their own cutoff and k-meshes, with no correction. The electrons' responses are plain r²SCAN's. The spectrum is of independent electrons on a finer mesh, with the empty bands raised by HSE06's shift. Tauc's line is fitted where α is 30,000 to 200,000 per cm, and no gap is given where it ends well below the cells' lowest transitions. The index is at 633 nm, from ε∞ in a finite field, with that spectrum's dispersion.", "check_against_measurements": {"summary": "Against measurements on dense films and bulk glasses of oxides and oxynitrides, this method's mean error, and its root-mean-square error in a change, were: density 1% low and 5% (45 cases); Young's modulus 18% low and 21% (29 cases); index 1% high and 3% (34 cases); dielectric constant κ 3% low and 37% (76 cases); Tauc gap 13% low and 23% (31 cases, and 1 with no value). Over amorphous materials of all sorts, they were 1% high and 2% for 50 bond lengths, and 1% high and 13% for 53 coordination numbers. No formation energy or thermal conductivity was compared.", "properties": {"density": {"bar": "met", "least_change_taken_as_resolved": "12%"}, "Young's modulus": {"bar": "missed, with an error in a change of 21% (23% among films), against a bar of 11% and 64% for predicting no change", "least_change_taken_as_resolved": "26%"}, "refractive index": {"bar": "missed, with an error in a change of 4.1% among films, against a bar of 3.5% and 19% for predicting no change", "least_change_taken_as_resolved": "7%"}, "dielectric constant κ": {"bar": "missed, with an error in a change of 37% (45% among films), against a bar of 15% and 90% for predicting no change", "least_change_taken_as_resolved": "57%"}, "Tauc gap": {"bar": "missed, with an error in a change of 23%, against a bar of 9% and 39% for predicting no change", "least_change_taken_as_resolved": "26%"}, "mean bond length": {"bar": "missed, with an error in a change of 2.7% among films, against a bar of 2% and 22% for predicting no change", "least_change_taken_as_resolved": "4%"}, "mean coordination number": {"bar": "missed, with an error in a change of 13% (15% among films), against a bar of 10% and 69% for predicting no change", "least_change_taken_as_resolved": "17%"}}}, "atoms_in_the_cell": {"Al": 24, "Nb": 12, "O": 66}, "density_g_per_cm3": 4.11, "youngs_modulus_gpa": 152.973, "mean_coordination": 5.222, "mean_bond_length_angstrom": 1.89, "formation_energy_ev_per_atom": -3.075, "static_dielectric_constant": 15.222, "refractive_index": 1.981, "tauc_gap_ev": 3.884, "bulk_modulus_gpa": 116.099, "shear_modulus_gpa": 59.737, "electronic_dielectric_constant": 3.777, "hse06_gap_between_levels_at_gamma_ev": 4.211, "failures": [], "structure_from_the_learned_potential": {"cubic_cell_side_angstrom": 10.443, "positions_angstrom": {"Al": [[0.978, 6.099, 7.602], [9.433, 8.079, 8.745], [5.856, 5.076, 9.25], [2.985, 6.324, 2.588], [5.174, 3.169, 1.86], [3.419, 3.818, 7.44], [1.938, 8.818, 7.822], [3.246, 0.664, 7.941], [5.28, 2.279, 9.699], [4.2, 6.623, 7.481], [5.466, 5.873, 1.723], [7.331, 6.261, 6.19], [2.848, 5.44, 10.277], [7.45, 0.463, 8.379], [7.483, 10.117, 5.184], [8.757, 6.265, 2.803], [8.994, 5.392, 9.931], [6.041, 7.466, 3.736], [7.1, 2.25, 4.03], [6.474, 8.256, 7.665], [8.17, 3.623, 7.695], [5.839, 2.189, 6.527], [7.248, 0.805, 1.128], [10.111, 0.17, 9.937]], "Nb": [[4.595, 9.82, 5.623], [6.889, 8.069, 0.396], [2.936, 0.666, 0.333], [9.812, 4.134, 5.267], [9.903, 0.819, 2.68], [0.744, 3.001, 8.785], [2.178, 9.632, 3.579], [2.465, 2.434, 4.172], [0.419, 4.109, 1.478], [9.874, 7.981, 5.605], [4.675, 4.581, 4.678], [0.803, 7.831, 1.186]], "O": [[4.107, 2.111, 0.83], [1.058, 0.92, 3.884], [8.729, 9.838, 8.929], [8.088, 4.724, 6.32], [3.401, 0.606, 4.366], [1.225, 5.758, 1.941], [9.086, 9.635, 5.614], [2.224, 7.927, 2.501], [1.741, 3.213, 2.602], [4.156, 2.97, 3.38], [9.733, 4.999, 3.642], [5.923, 6.406, 0.113], [7.641, 4.654, 9.022], [2.471, 7.155, 7.615], [4.115, 5.212, 6.455], [2.338, 9.953, 9.145], [2.546, 2.291, 8.198], [0.096, 6.057, 6.066], [9.902, 3.704, 10.091], [6.158, 3.357, 5.198], [0.025, 1.304, 8.609], [10.153, 6.27, 8.856], [8.411, 7.309, 10.092], [6.606, 2.042, 2.282], [9.909, 3.533, 7.436], [3.576, 8.665, 4.534], [0.635, 9.72, 2.166], [5.826, 4.574, 2.831], [6.313, 0.995, 5.069], [1.775, 4.014, 10.404], [6.182, 8.795, 9.319], [8.691, 2.744, 4.697], [1.781, 4.542, 7.819], [2.719, 9.92, 6.69], [4.356, 0.775, 9.331], [1.987, 6.976, 10.354], [9.792, 2.596, 2.265], [3.198, 10.134, 1.831], [8.444, 7.018, 4.655], [4.039, 5.411, 8.957], [7.422, 2.034, 7.454], [8.157, 7.587, 7.204], [0.899, 8.579, 4.657], [6.807, 9.912, 6.999], [4.678, 7.154, 2.679], [1.011, 3.257, 5.182], [9.726, 7.577, 2.177], [3.135, 5.375, 4.028], [1.161, 1.237, 0.375], [7.105, 6.913, 2.353], [6.71, 9.597, 1.436], [5.976, 6.206, 4.987], [4.593, 0.957, 6.804], [9.119, 5.251, 1.272], [6.808, 1.269, 9.901], [3.524, 3.093, 5.715], [3.775, 5.327, 1.312], [6.228, 8.97, 4.603], [0.141, 8.872, 10.13], [5.151, 3.204, 8.048], [6.058, 6.387, 7.758], [9.026, 0.533, 0.911], [0.247, 8.39, 7.455], [8.319, 0.422, 3.553], [5.698, 3.794, 0.154], [4.802, 8.304, 6.915]]}}, "structure_relaxed_by_dft": {"cubic_cell_side_angstrom": 10.442, "positions_angstrom": {"Al": [[0.985, 6.083, 7.596], [9.43, 8.077, 8.749], [5.861, 5.086, 9.252], [2.984, 6.331, 2.584], [5.172, 3.166, 1.862], [3.426, 3.814, 7.446], [1.932, 8.811, 7.832], [3.246, 0.651, 7.945], [5.278, 2.279, 9.7], [4.201, 6.622, 7.482], [5.456, 5.862, 1.711], [7.342, 6.269, 6.173], [2.846, 5.446, 10.274], [7.456, 0.469, 8.372], [7.483, 10.108, 5.183], [8.767, 6.264, 2.806], [8.998, 5.391, 9.925], [6.043, 7.464, 3.725], [7.123, 2.207, 4.025], [6.472, 8.254, 7.68], [8.161, 3.626, 7.691], [5.827, 2.186, 6.519], [7.25, 0.812, 1.123], [10.111, 0.173, 9.93]], "Nb": [[4.601, 9.821, 5.621], [6.898, 8.069, 0.419], [2.926, 0.676, 0.327], [9.816, 4.132, 5.274], [9.899, 0.82, 2.678], [0.746, 2.993, 8.792], [2.189, 9.631, 3.579], [2.462, 2.432, 4.183], [0.416, 4.116, 1.482], [9.876, 7.979, 5.609], [4.681, 4.58, 4.679], [0.802, 7.834, 1.185]], "O": [[4.097, 2.128, 0.814], [1.064, 0.928, 3.873], [8.725, 9.836, 8.927], [8.087, 4.727, 6.318], [3.415, 0.612, 4.377], [1.226, 5.783, 1.938], [9.091, 9.637, 5.59], [2.242, 7.943, 2.486], [1.719, 3.229, 2.62], [4.142, 2.972, 3.377], [9.735, 4.988, 3.636], [5.92, 6.414, 0.112], [7.639, 4.656, 9.021], [2.468, 7.147, 7.615], [4.122, 5.209, 6.458], [2.337, 9.946, 9.156], [2.554, 2.282, 8.211], [0.104, 6.047, 6.06], [9.89, 3.698, 10.099], [6.158, 3.343, 5.185], [0.016, 1.297, 8.584], [10.162, 6.266, 8.851], [8.406, 7.296, 10.08], [6.597, 2.042, 2.278], [9.904, 3.545, 7.444], [3.573, 8.653, 4.536], [0.635, 9.724, 2.155], [5.819, 4.576, 2.831], [6.295, 0.979, 5.074], [1.772, 4.019, 10.404], [6.19, 8.79, 9.335], [8.693, 2.744, 4.716], [1.782, 4.525, 7.82], [2.712, 9.91, 6.696], [4.36, 0.767, 9.335], [2.01, 6.997, 10.358], [9.785, 2.594, 2.261], [3.193, 10.169, 1.852], [8.443, 7.011, 4.663], [4.04, 5.404, 8.955], [7.42, 2.032, 7.443], [8.159, 7.59, 7.202], [0.899, 8.584, 4.648], [6.816, 9.905, 6.999], [4.684, 7.155, 2.668], [1.022, 3.247, 5.215], [9.723, 7.589, 2.192], [3.144, 5.384, 4.027], [1.144, 1.258, 0.367], [7.111, 6.906, 2.349], [6.708, 9.604, 1.45], [5.978, 6.209, 4.982], [4.596, 0.942, 6.817], [9.129, 5.261, 1.268], [6.811, 1.272, 9.892], [3.534, 3.084, 5.724], [3.769, 5.321, 1.312], [6.228, 8.963, 4.599], [0.131, 8.871, 10.122], [5.151, 3.198, 8.043], [6.06, 6.391, 7.76], [9.022, 0.531, 0.906], [0.241, 8.389, 7.448], [8.29, 0.463, 3.56], [5.701, 3.802, 0.154], [4.799, 8.305, 6.924]]}}, "run_times": ["melt and quench on the learned potential PET-MAD-S 1.6 (with VASP's single points, to correct its pressure), 6 runs (97 to 102 atoms): 9,201 to 10,326 s each on 4 vCPUs (AMD EPYC).", "r²SCAN+rVV10 relaxation in VASP, 6 runs (97 to 102 atoms): 191 to 904 s each on 16 vCPUs (AMD EPYC, Intel Xeon).", "r²SCAN response to a field in VASP, 4 runs (97 to 102 atoms): 787 to 2,163 s each on 16 vCPUs (AMD EPYC, Intel Xeon).", "r²SCAN+rVV10 force constants in VASP, 4 runs (97 to 102 atoms): 379 to 895 s each on 16 vCPUs (AMD EPYC, Intel Xeon).", "r²SCAN+rVV10 elastic constants in VASP, 6 runs (97 to 102 atoms): 546 to 1,230 s each on 16 vCPUs (AMD EPYC, Intel Xeon).", "HSE06 levels in VASP, 4 runs (97 to 102 atoms): 145 to 209 s each on 16 vCPUs (AMD EPYC, Intel Xeon).", "r²SCAN optical spectrum in VASP, 4 runs (97 to 102 atoms): 487 to 768 s each on 16 vCPUs (AMD EPYC)."]}